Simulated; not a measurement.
{"material": "amorphous Sb₂₉Ge₂₈Si₆S₃₇", "nominal_atomic_percent": {"Ge": 28.0, "S": 37.0, "Sb": 29.0, "Si": 6.0}, "how_its_cells_were_made": "A learned potential (a NEP) cooled 6 melts of about 100 atoms (starting temperature 1200 K) at 0.7 K/ps, under 0.3 GPa, and another, PET-MAD, annealed them. VASP, in r²SCAN+rVV10 without spin, then relaxed each glass's atoms and volume at 0 K. The melts were cooled under a load, which was chosen to bring six trial glasses near their measured densities. So fast a quench leaves more disorder than a real glass has, and the composition may really crystallise or unmix.", "cell": "Number 6 of 6. One cell's values scatter about the glass's.", "atoms_in_the_cell": {"Ge": 29, "S": 38, "Sb": 30, "Si": 6}, "structure": {"method": "A learned potential's quench, last relaxed in r²SCAN+rVV10 by our DFT code.", "cubic_cell_side_angstrom": 14.078, "positions_angstrom": {"Ge": [[6.21, 6.7, 1.39], [8.48, 0.01, 10.47], [9.98, 12.66, 6.93], [10.45, 5.7, 7.89], [7.87, 10.39, 4.96], [13.97, 7.4, 13.8], [2.58, 7.22, 7.07], [4.38, 4.19, 12.38], [8.33, 6.81, 8.36], [5.3, 3.19, 3.43], [8.99, 9.49, 1.53], [10.76, 3.71, 9.31], [5.51, 3.69, 7.25], [13.78, 10.11, 12.12], [5.62, 11.65, 1.29], [8.98, 3.99, 1.42], [12.68, 9.46, 0.18], [13.13, 12.86, 7.19], [2.99, 0.88, 11.6], [10.31, 8.55, 11.25], [1.76, 12.62, 1.71], [8.02, 8.08, 10.5], [9.27, 11.42, 3.08], [6.48, 9.17, 1.78], [6.3, 7.04, 11.88], [12.76, 2.45, 6.93], [3.09, 3.77, 6.72], [10.39, 2.21, 6.41], [4.8, 10.02, 6.5]], "S": [[13.05, 1.25, 2.76], [3.6, 2.82, 10.45], [6.48, 8.81, 4.07], [2.41, 5.6, 12.36], [6.49, 11.53, 6.32], [9.25, 2.32, 8.36], [12.69, 11.99, 11.45], [12.85, 2.89, 9.16], [5.83, 12.52, 3.25], [0.88, 0.41, 10.96], [1.85, 8.36, 0.39], [3.57, 11.15, 8.04], [0.36, 11.71, 8.58], [4.13, 5.91, 1.15], [10.64, 13.69, 1.12], [10.41, 0.49, 11.76], [0.14, 13.41, 0.18], [2.47, 0.63, 2.76], [11.87, 2.7, 13.86], [4.71, 8.42, 12.75], [1.42, 10.94, 5.26], [9.85, 0.34, 5.33], [7.33, 6.06, 13.62], [5.37, 5.54, 10.58], [1.95, 5.28, 7.98], [11.58, 6.72, 11.55], [9.04, 11.76, 10.54], [10.09, 2.67, 2.84], [11.48, 13.56, 8.47], [1.73, 11.11, 12.07], [3.76, 12.87, 0.27], [12.11, 7.22, 7.95], [5.49, 1.96, 1.48], [9.81, 4.01, 11.32], [8.34, 2.56, 13.84], [1.08, 8.63, 7.98], [2.68, 1.89, 13.61], [11.9, 11.36, 5.93]], "Sb": [[2.25, 7.28, 4.44], [2.27, 1.41, 7.68], [12.99, 5.84, 1.69], [13.57, 10.22, 2.5], [4.93, 7.91, 8.15], [4.28, 0.0, 6.21], [8.89, 9.28, 7.41], [9.75, 7.48, 3.12], [2.97, 4.44, 4.11], [4.66, 12.96, 10.95], [6.04, 2.6, 9.65], [13.88, 7.52, 11.08], [12.59, 7.83, 3.77], [8.15, 13.69, 2.24], [10.3, 4.71, 5.34], [6.53, 0.47, 12.45], [11.78, 12.31, 3.49], [10.34, 10.31, 13.37], [7.27, 10.47, 9.48], [10.35, 6.16, 0.62], [6.35, 1.89, 5.5], [11.4, 9.42, 8.85], [3.49, 9.95, 4.18], [5.93, 13.99, 8.59], [0.28, 0.68, 5.78], [13.2, 4.71, 5.52], [6.49, 6.11, 6.59], [7.63, 12.35, 13.81], [0.1, 3.46, 3.04], [7.27, 5.0, 3.2]], "Si": [[3.28, 7.04, 13.61], [0.44, 12.83, 12.25], [1.65, 10.58, 7.34], [10.11, 2.35, 12.64], [11.37, 1.55, 1.54], [3.71, 0.85, 1.1]]}}, "density": {"method": "The volume that VASP's r²SCAN+rVV10 gave after the learned potential's quench.", "known_error": "It was about 4% under the measured density in 32 chalcogenide glasses and films.", "g_per_cm3": 4.25}, "thermal_conductivity": {"method": "Calculated by the harmonic theory of Allen and Feldman, in r²SCAN+rVV10 without spin, by our plane-wave PAW DFT code. That relaxed the cell's atoms again at its volume, to 0.003 eV/Å, and found its force constants by perturbation theory, at 300 eV and Γ. They were interpolated to 4×4×4 wavevectors. The long-ranged forces of the Born charges are left out in this cell, where the filled and empty levels at that k-point, which may be a defect's, lie within 0.5 eV, and the levels there are smeared by 0.05 eV. A mode's diffusivity sums its couplings to the others by the heat flux, and we gave that sum's delta function a Gaussian's standard deviation of 0.5 meV, which is four spacings of the lower half of the modes. The modes have Bose–Einstein statistics, and the structure is frozen at every temperature. Anharmonicity, the long free paths of sound waves, any electrons' heat and a film's interfaces are left out.", "known_error": "It usually reads low, and it failed its check on changes. For about 35 chalcogenide glasses and films at room temperature, it gave a median of about 0.75 of the measured value, and 0.6 to 1.15 for eight in ten. Most bulk selenides read about 0.7, as did Ge₂Sb₂Te₅, the best-measured film, while one laboratory's films and two Te-rich glasses mostly read high. It followed the changes among bulk Ge–Ga–Se glasses, but among like tellurides it did worse than assuming none. Other temperatures are unchecked, and many such glasses soften or crystallise below 600 K.", "at_300_k_w_per_m_k": 0.164, "along_x_y_and_z_at_300_k_w_per_m_k": [0.16, 0.185, 0.145], "by_temperature_w_per_m_k": {"100 K": 0.145, "150 K": 0.155, "200 K": 0.16, "250 K": 0.162, "300 K": 0.164, "400 K": 0.165, "500 K": 0.166, "600 K": 0.166}}, "run_times": ["r²SCAN+rVV10 relaxation, perturbation theory and Allen–Feldman sums in our DFT code (103 atoms): 730 s on 16 vCPUs (AMD EPYC)."]}